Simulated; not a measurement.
{"formula": "YMn2Al", "space_group": "Pmc2_1", "property": "Bader charges", "method": {"name": "r²SCAN, with Bader's analysis of the density", "program": "our DFT code", "known_error": "In our tests on over 100 crystals, our DFT code's and VASP's mean charges of an element differed by 0.01 e in the median, and by about 0.3 e at most, in perchlorates, where our DFT code's match a calculation with all the electrons."}, "notes": ["Sites are numbered by element in the order of the structure's list, and are given only where an element's atoms differ by 0.05 e or more.", "A Bader charge is not an oxidation state: in a salt it's usually smaller, and in an alloy it also counts how the atoms share the space.", "Our own script averages the atoms' charges, and gives any maximum of the density on a bond between two like atoms of a non-metal or metalloid to those atoms.", "Electrons between the atoms, as in an electride, count as an atom's unless the density has a maximum there.", "The remaining notes are on the crystal's structure and ground state.", "r²SCAN can give a metal moments that are too large, or that the real one lacks, and can choose the wrong order.", "r²SCAN's large moments on Mn made several metals' volumes over 5% too large in our tests."], "caution": "The crystal's structure or ground state is in some doubt; see the notes after the results.", "structure": {"cell": {"a": 4.218, "b": 7.011, "c": 5.185}, "sites": [["Y", "2a", 0, 0.1793, 0], ["Mn", "2a", 0, 0.3871, 0.4905], ["Mn", "2b", 0.5, 0.4934, 0.7939], ["Al", "2b", 0.5, 0.162, 0.5269]], "relaxed_in": "r²SCAN", "starting_structure": "a calculated one from the Alexandria database"}, "values": {"mean_charges_e": {"Y": 1.51, "Mn": -0.49, "Al": -0.54}, "charges_of_unlike_sites_e": {"Mn1": -0.61, "Mn2": -0.37}, "mean_basin_volumes_Å3": {"Y": 17.2, "Mn": 17.8, "Al": 23.9}}, "ground_state": {"method": "r²SCAN", "program": "our DFT code", "energy_above_hull_meV_per_atom": 48, "magnetic_order": "antiferromagnetic"}, "notes_on_the_results": {"notes": ["The remaining notes are on the crystal's structure and ground state.", "The crystal's relaxation began in space group Pmma with 8 atoms in the primitive cell, and didn't keep that symmetry.", "Against the structure on which the magnetic orders were first compared, the lowest one's relaxation strains the crystal by up to 2.8% and shifts atoms by up to 0.16 Å."]}, "run_times": {"this_property": ["Our DFT code, r²SCAN single point with Bader charges (16 atoms, 288 k-points, spin-polarised): 55 s on 16 vCPUs (AMD EPYC)."]}}